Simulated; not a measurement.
{"material": "amorphous SiO₂/largely crystalline HfO₂ with an oxide layer of 75% Ta and 25% Lu", "family": "dipole layers between amorphous silica and largely crystalline hafnia", "design": {"dopant": "Lu", "codopant": "Ta", "share": 75}, "added_cations_1e14_per_cm2": {"Lu": 1.81, "Ta": 5.44}, "method": "Learned potentials made this structure. NEP89 quenched the two films, and PET-MAD relaxed them, and then, with every mass set to 25 u, melted the middle of the stack at 5000 K, held it at 3200 K for 4.5 ps, cooled it to 1400 K in 9 ps and then to 100 K, and relaxed it. r²SCAN at 500 eV (PAW, Γ point, dipole correction) then relaxed it for up to 12 steps, towards 0.12 eV/Å. Atoms tagged 0 stayed where the potentials put them, and those tagged 2 moved as one body. The undoped stacks' and crystalline oxides' values were calculated beforehand in the DFT code, with the same PAW files. A threshold shift is the vacuum step of a blank, which is the same stack with a layer of HfO₂, less this stack's.", "check_against_measurements": "This method missed its check: for six elements, differences between mean shifts were 0.32 V off, where 0.25 was allowed and predicting no change gives 0.44. That supports a large change's direction, and not its size. The other quantities are unchecked. No measured shift was compared for Lu.", "limits": "There is no silicon channel, gate metal or fixed charge, and the layer was put at the interface by hand. The potentials have no explicit long-range electrostatics. PET-MAD's energies favour large dipoles more than r²SCAN's do, so it probably exaggerates differences between layers. The slab's free faces can set its gap. The melt's height is fixed by an assumed volume for each oxide, which the added thickness mostly repeats.", "note": "This is one small glass. Its step scatters from glass to glass by 0.6 to 1.2 V, depending on the layer, so only the mean of many is a prediction. A state's shares are as the DFT code divides it among the atoms, and another division would give other shares.", "zero_of_the_shifts": "The blank only adds HfO₂ to HfO₂, which should shift nothing, yet its vacuum step lies 0.26 ± 0.05 V from that of the stack with no layer, for an unknown cause. So the zero of these shifts is unsure by about that much, and those from the blank were mostly more negative than the measured ones.", "threshold_shift_of_all_cells_V": {"mean": 0.035, "standard_error": 0.078, "cells": 127, "mean_from_the_stack_with_no_layer": 0.296}, "r2SCAN": {"vacuum_step_hafnia_less_silica_eV": -2.407, "slab_gap_eV": 3.63, "highest_filled_state_shares": {"Si": 0.01, "O": 0.95, "Hf": 0.02, "Ta": 0.02, "Lu": 0.01}, "lowest_empty_state_shares": {"Si": 0.0, "O": 0.39, "Hf": 0.25, "Ta": 0.35, "Lu": 0.0}, "threshold_shift_V": 0.927, "largest_force_left_eV_per_angstrom": 0.098, "dopants": {"Lu": {"effective_coordination_number": 4.64, "oxygen_bond_angstrom": 2.174, "share_of_its_oxygens_on_Si": 0.6, "share_of_its_oxygens_on_Hf": 0.3}, "Ta": {"effective_coordination_number": 4.93, "oxygen_bond_angstrom": 1.935, "share_of_its_oxygens_on_Si": 0.23, "share_of_its_oxygens_on_Hf": 0.67}}, "Si_O_Si_bridges": 41, "oxygens_on_one_Si": 14, "O_O_bonds": 0}, "structure_from_the_learned_potentials": {"cell_angstrom": [10.5, 10.5, 30.0], "elements": "Si O Si O O O O O O Si O O Si O O O Si O O O Si O O O Si O O O O O Si O Si Si Si Si Si Si O O O O O Si Si O O O Si O O Si O Si Si O O Si O Si O O O O Si O O O O O Si O O Hf O O O O O O O O Hf Hf O Hf O O Hf O O O O O O O O O Hf Hf Hf Hf Hf Hf Hf O Hf O O O O O Hf Hf Hf Hf O O O Hf O O O Hf O O O Hf O O O O O Hf Hf O O O O Hf O Hf O O O Ta Ta O O Lu O O O O O O O Ta O O O O Ta O O Lu Ta O Ta O", "tags": "00101001100001000111111100000101000011100011011011010110011001000110111021122122111211212121211222121211122111121121221122221122221212211212122111111111111111111111111111", "positions_angstrom": [[4.132, 8.754, 6.091], [2.688, 8.373, 5.39], [7.274, 7.665, 11.499], [7.721, 10.191, 6.453], [0.093, 4.28, 13.769], [3.812, 10.216, 6.699], [1.936, 1.716, 6.21], [4.112, 2.473, 10.439], [9.619, 1.354, 13.873], [5.612, 3.394, 6.803], [0.353, 2.418, 8.3], [10.269, 0.332, 6.806], [8.254, 7.881, 8.627], [9.203, 2.922, 10.473], [8.756, 3.938, 8.062], [3.432, 5.638, 8.51], [9.342, 2.672, 8.893], [2.242, 0.656, 11.033], [3.641, 9.285, 12.185], [6.672, 2.124, 10.372], [4.407, 8.916, 10.792], [5.656, 4.458, 10.979], [7.449, 3.306, 12.497], [1.486, 6.511, 10.312], [0.407, 1.832, 6.761], [3.043, 1.366, 8.479], [9.001, 9.326, 8.61], [4.945, 4.82, 6.38], [0.233, 7.231, 5.711], [10.347, 6.614, 12.408], [9.237, 6.753, 6.15], [3.57, 7.907, 9.855], [8.638, 3.799, 6.435], [2.546, 6.866, 9.135], [3.883, 5.871, 6.955], [1.753, 7.31, 6.237], [1.278, 7.18, 11.814], [4.728, 2.176, 17.762], [5.821, 8.257, 11.135], [9.83, 2.774, 5.934], [2.514, 5.866, 6.059], [5.71, 3.415, 8.408], [8.327, 0.766, 11.761], [2.149, 9.982, 12.199], [7.04, 8.724, 6.234], [6.1, 1.289, 17.903], [1.126, 8.81, 11.676], [8.46, 1.379, 8.415], [5.498, 3.158, 9.998], [8.005, 8.651, 12.518], [4.424, 7.41, 6.98], [10.039, 5.854, 13.791], [5.634, 8.903, 5.429], [6.516, 4.732, 12.337], [7.98, 2.239, 11.301], [9.16, 6.843, 7.773], [8.917, 5.226, 5.722], [3.447, 1.059, 10.013], [7.152, 6.184, 12.141], [3.354, 1.25, 6.911], [6.888, 8.104, 7.755], [2.447, 6.826, 12.859], [7.098, 3.296, 6.138], [4.581, 2.198, 6.399], [8.854, 0.055, 7.565], [4.537, 10.342, 10.009], [6.744, 5.221, 17.082], [1.863, 7.658, 7.857], [8.216, 6.683, 18.829], [5.903, 4.736, 13.845], [3.252, 2.922, 15.042], [8.114, 7.74, 5.487], [9.21, 1.46, 24.556], [1.396, 1.568, 19.068], [8.054, 4.97, 20.855], [6.401, 1.457, 24.606], [9.211, 4.962, 24.554], [3.378, 9.222, 18.635], [1.471, 3.209, 22.795], [3.966, 8.458, 24.557], [3.553, 1.387, 18.58], [2.759, 5.105, 20.928], [0.356, 0.489, 15.063], [0.005, 10.207, 24.183], [0.098, 1.602, 20.769], [4.004, 3.189, 20.402], [3.961, 1.465, 24.552], [0.027, 4.757, 20.239], [7.838, 1.459, 23.083], [5.334, 1.541, 20.481], [4.002, 6.708, 22.597], [1.356, 0.25, 17.179], [9.217, 8.46, 24.557], [6.2, 9.153, 17.816], [10.154, 8.568, 17.491], [3.958, 4.962, 24.558], [6.4, 4.958, 24.607], [3.996, 3.216, 22.597], [6.675, 5.052, 19.064], [5.255, 6.709, 24.183], [9.628, 10.282, 20.552], [2.59, 4.96, 23.081], [9.295, 3.143, 20.338], [9.409, 6.592, 20.448], [4.146, 6.596, 20.531], [6.721, 3.209, 22.794], [0.008, 6.709, 24.179], [7.608, 7.743, 15.971], [9.281, 0.968, 16.53], [8.0, 1.266, 20.838], [2.245, 3.444, 19.223], [9.247, 3.208, 22.6], [4.616, 7.931, 17.59], [6.799, 6.053, 15.356], [7.838, 4.959, 23.083], [3.772, 10.21, 20.417], [9.25, 10.207, 22.599], [1.152, 4.96, 24.604], [5.552, 6.867, 19.074], [8.111, 8.377, 17.679], [1.151, 1.458, 24.61], [6.407, 8.46, 24.609], [6.724, 10.208, 22.791], [5.251, 3.209, 24.181], [8.74, 8.464, 20.927], [5.292, 4.854, 20.654], [6.726, 6.71, 22.796], [5.258, 10.207, 24.181], [1.474, 10.209, 22.795], [4.001, 10.206, 22.6], [1.68, 2.446, 15.393], [9.251, 6.71, 22.597], [1.177, 5.065, 17.331], [2.594, 8.46, 23.083], [2.587, 1.46, 23.084], [2.724, 1.442, 20.94], [7.15, 2.815, 15.924], [1.477, 6.711, 22.789], [0.663, 7.058, 19.493], [0.001, 3.208, 24.183], [6.888, 0.387, 14.198], [7.843, 8.459, 23.084], [1.158, 8.458, 24.606], [5.674, 9.532, 20.311], [1.747, 10.486, 13.67], [8.556, 2.539, 17.064], [8.453, 10.302, 13.453], [0.661, 6.237, 15.012], [3.145, 6.437, 18.737], [2.873, 6.725, 14.856], [8.068, 7.393, 10.117], [3.103, 8.393, 21.035], [9.665, 3.8, 16.263], [7.854, 3.283, 18.84], [5.007, 3.566, 18.576], [2.864, 4.542, 15.17], [4.033, 2.443, 13.769], [1.413, 9.006, 17.858], [4.303, 2.462, 16.235], [8.555, 5.824, 14.359], [9.716, 9.441, 14.617], [4.881, 7.0, 15.782], [6.626, 0.413, 19.53], [2.5, 8.088, 16.571], [8.38, 10.217, 18.924], [6.111, 2.356, 14.214], [0.818, 4.279, 15.527], [0.971, 10.005, 19.626], [1.594, 5.356, 19.105], [10.214, 2.51, 18.532]]}, "structure_after_r2SCAN": {"cell_angstrom": [10.5, 10.5, 30.0], "elements": "Si O Si O O O O O O Si O O Si O O O Si O O O Si O O O Si O O O O O Si O Si Si Si Si Si Si O O O O O Si Si O O O Si O O Si O Si Si O O Si O Si O O O O Si O O O O O Si O O Hf O O O O O O O O Hf Hf O Hf O O Hf O O O O O O O O O Hf Hf Hf Hf Hf Hf Hf O Hf O O O O O Hf Hf Hf Hf O O O Hf O O O Hf O O O Hf O O O O O Hf Hf O O O O Hf O Hf O O O Ta Ta O O Lu O O O O O O O Ta O O O O Ta O O Lu Ta O Ta O", "tags": "00101001100001000111111100000101000011100011011011010110011001000110111021122122111211212121211222121211122111121121221122221122221212211212122111111111111111111111111111", "positions_angstrom": [[4.132, 8.754, 6.091], [2.688, 8.373, 5.39], [7.299, 7.573, 11.462], [7.721, 10.191, 6.453], [0.256, 4.058, 13.663], [3.812, 10.216, 6.699], [1.936, 1.716, 6.21], [4.152, 2.411, 10.45], [9.752, 1.167, 13.874], [5.612, 3.394, 6.803], [0.353, 2.418, 8.3], [10.269, 0.332, 6.806], [8.254, 7.881, 8.627], [9.233, 2.892, 10.476], [8.756, 3.938, 8.062], [3.432, 5.638, 8.51], [9.342, 2.672, 8.893], [2.291, 0.56, 11.013], [3.749, 9.234, 12.159], [6.705, 2.069, 10.347], [4.47, 8.884, 10.741], [5.699, 4.397, 10.965], [7.507, 3.231, 12.466], [1.506, 6.456, 10.302], [0.407, 1.832, 6.761], [3.043, 1.366, 8.479], [9.001, 9.326, 8.61], [4.945, 4.82, 6.38], [0.233, 7.231, 5.711], [10.451, 6.483, 12.426], [9.237, 6.753, 6.15], [3.579, 7.898, 9.843], [8.638, 3.799, 6.435], [2.546, 6.866, 9.135], [3.883, 5.871, 6.955], [1.753, 7.31, 6.237], [1.354, 7.086, 11.813], [4.913, 1.836, 17.638], [5.877, 8.205, 11.072], [9.83, 2.774, 5.934], [2.514, 5.866, 6.059], [5.71, 3.415, 8.408], [8.364, 0.71, 11.752], [2.247, 9.887, 12.178], [7.04, 8.724, 6.234], [6.294, 0.954, 17.774], [1.207, 8.712, 11.701], [8.46, 1.379, 8.415], [5.522, 3.104, 9.979], [8.082, 8.542, 12.454], [4.424, 7.41, 6.98], [10.18, 5.621, 13.748], [5.634, 8.903, 5.429], [6.551, 4.637, 12.319], [8.016, 2.173, 11.266], [9.16, 6.843, 7.773], [8.917, 5.226, 5.722], [3.479, 1.011, 9.991], [7.126, 6.129, 12.19], [3.354, 1.25, 6.911], [6.888, 8.104, 7.755], [2.563, 6.7, 12.804], [7.098, 3.296, 6.138], [4.581, 2.198, 6.399], [8.854, 0.055, 7.565], [4.59, 10.309, 9.958], [6.907, 4.939, 17.007], [1.863, 7.658, 7.857], [8.414, 6.323, 18.748], [5.926, 4.555, 13.819], [3.383, 2.626, 14.948], [8.114, 7.74, 5.487], [9.443, 1.06, 24.468], [1.568, 1.214, 18.958], [8.256, 4.592, 20.776], [6.634, 1.058, 24.519], [9.444, 4.563, 24.466], [3.557, 8.868, 18.565], [1.704, 2.809, 22.707], [4.2, 8.059, 24.47], [3.733, 1.047, 18.446], [2.954, 4.722, 20.844], [0.457, 0.222, 15.042], [0.238, 9.807, 24.095], [0.288, 1.227, 20.666], [4.207, 2.8, 20.293], [4.194, 1.065, 24.464], [0.219, 4.376, 20.142], [8.072, 1.06, 22.996], [5.523, 1.147, 20.342], [4.235, 6.308, 22.51], [1.501, -0.092, 17.098], [9.45, 8.061, 24.469], [6.392, 8.837, 17.785], [10.345, 8.184, 17.368], [4.191, 4.563, 24.47], [6.633, 4.558, 24.52], [4.229, 2.816, 22.51], [6.858, 4.713, 18.979], [5.488, 6.309, 24.095], [9.819, 9.904, 20.466], [2.823, 4.561, 22.994], [9.479, 2.762, 20.236], [9.608, 6.208, 20.358], [4.335, 6.211, 20.442], [6.954, 2.81, 22.706], [0.241, 6.31, 24.091], [7.767, 7.46, 15.89], [9.342, 0.618, 16.502], [8.191, 0.862, 20.726], [2.424, 3.069, 19.142], [9.48, 2.808, 22.512], [4.792, 7.6, 17.524], [6.935, 5.782, 15.288], [8.071, 4.56, 22.995], [3.976, 9.824, 20.345], [9.483, 9.808, 22.511], [1.385, 4.56, 24.517], [5.735, 6.531, 19.005], [8.314, 8.02, 17.6], [1.384, 1.058, 24.523], [6.64, 8.061, 24.521], [6.958, 9.809, 22.703], [5.484, 2.81, 24.093], [8.936, 8.076, 20.856], [5.488, 4.476, 20.561], [6.959, 6.311, 22.709], [5.491, 9.808, 24.094], [1.708, 9.81, 22.707], [4.234, 9.806, 22.512], [1.83, 2.16, 15.351], [9.484, 6.311, 22.509], [1.341, 4.719, 17.247], [2.827, 8.061, 22.995], [2.82, 1.06, 22.996], [2.932, 1.058, 20.846], [7.293, 2.572, 15.829], [1.71, 6.311, 22.701], [0.848, 6.686, 19.408], [0.234, 2.808, 24.096], [7.0, 0.184, 14.194], [8.076, 8.06, 22.996], [1.391, 8.058, 24.518], [5.866, 9.146, 20.24], [1.88, 10.356, 13.666], [8.68, 2.234, 16.973], [8.551, 10.165, 13.391], [0.795, 5.965, 14.986], [3.335, 6.064, 18.645], [3.029, 6.435, 14.775], [8.092, 7.295, 10.092], [3.303, 7.999, 20.953], [9.827, 3.456, 16.162], [8.017, 2.943, 18.753], [5.183, 3.216, 18.469], [3.012, 4.244, 15.061], [4.134, 2.158, 13.652], [1.582, 8.656, 17.779], [4.483, 2.161, 16.108], [8.686, 5.518, 14.286], [9.833, 9.221, 14.5], [5.049, 6.73, 15.705], [6.801, -0.003, 19.374], [2.687, 7.762, 16.498], [8.582, 9.808, 18.842], [6.206, 2.147, 14.131], [0.956, 3.978, 15.425], [1.155, 9.626, 19.538], [1.781, 4.981, 19.011], [10.384, 2.154, 18.439]]}, "run_times": ["melt and quench of 2 cells with the learned potential PET-MAD, 64 runs (170 atoms): 3,289 to 6,056 s each on 4 vCPUs (AMD EPYC, Intel Xeon).", "r²SCAN relaxation, 127 runs (170 atoms): 133 to 1,243 s each on 16 vCPUs (AMD EPYC, Intel Xeon).", "HSE06 single point, 4 runs (170 atoms): 658 to 1,104 s each on 16 vCPUs (AMD EPYC, Intel Xeon)."]}